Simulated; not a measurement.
{"formula": "Na3Sr2TcO6", "space_group": "C2/m", "property": "magnetic ground state among collinear orders", "method": {"name": "r²SCAN", "program": "dft", "known_error": "On insulators without a U in our tests, it told rightly whether a magnet has a net moment or is an antiferromagnet in 124 of 135, missed measured ordered moments by 0.4 μB on average, and gave an order to 9 of 22 that really have none. Its competing phases and elements may have used any of our builds. Put on one zero, their energies agreed within 0.13 meV per atom in nine of ten, but about one magnetic run in fifty ended in another state."}, "notes": ["The moments are spins alone, and a site's is that within a sphere whose radius is about 0.4 of its atom's shortest bond. That holds only a third to three quarters of a 4d or 5d ion's spin.", "A label such as O1 counts that element's sites, in the structure's order."], "caution": "Some of these results are doubtful; see the notes after them.", "values": {"magnetic_order": "antiferromagnetic", "kind_of_order_is_decided_in_this_method": false, "net_moment_μB_per_formula_unit": 0.0, "site_moments_μB": {"Tc": [1.12, -1.12], "O1": [0.03, -0.03], "O2": [0.08, -0.08, 0.04, -0.04]}, "list_of_orders_from_another_structure_or_filling": [{"order": "the ground state's order (spins opposed in none of the Tc–Tc pairs at 5.77 Å, all at 5.93 Å and half at 5.98 Å)", "energy_meV_per_magnetic_atom": -5.3}, {"order": "spins opposed in all of the Tc–Tc pairs at 5.77 Å, none at 5.93 Å and none at 5.98 Å", "energy_meV_per_magnetic_atom": -2.5}, {"order": "spins opposed in all of the Tc–Tc pairs at 5.77 Å, all at 5.93 Å and half at 5.98 Å", "energy_meV_per_magnetic_atom": -1.2}, {"order": "spins opposed in all of the Tc–Tc pairs at 5.77 Å, none at 5.93 Å and all at 5.98 Å", "energy_meV_per_magnetic_atom": -0.8}, {"order": "parallel spins", "energy_meV_per_magnetic_atom": 0}]}, "structure": {"cell": {"a": 5.924, "b": 10.395, "c": 5.774, "beta": 109.49}, "sites": [["Na", "2a", 0, 0, 0], ["Na", "4g", 0, 0.3526, 0], ["Sr", "4h", 0, 0.169, 0.5], ["Tc", "2d", 0, 0.5, 0.5], ["O", "4i", 0.2915, 0, 0.7031], ["O", "8j", 0.2089, 0.3628, 0.7185]], "relaxed_in": "r²SCAN", "starting_structure": "a calculated one from the Alexandria database"}, "ground_state": {"method": "r²SCAN", "program": "dft", "energy_above_hull_meV_per_atom": 36}, "notes_on_the_results": {"notes": ["By their coarse meshes of k-points, the list's energies can be several meV off.", "The runs in the list of orders had another structure, spin state or filling of the orbitals than the ground state, so their energies don't measure the coupling of its spins.", "The magnetic order is undecided, since the lowest states are too close to rank with confidence. One of them has a net moment of 2.0 μB per formula unit, and the values are for another. Spins are parallel out to 5.77 Å, and opposed in all of the Tc–Tc pairs at 5.92 Å and in half at 5.98 Å. The spins form alternating (110) layers, 4.9 Å apart.", "This is the lowest state found from seven collinear starts. The list's distances and energies, per Tc, are from rougher runs with fewer k-points, on the structure to which parallel spins first relaxed. With the two compared states relaxed and with the full k-points, this state lies 0.3 meV per Tc below parallel spins. The gap depends on the order: in r²SCAN and on the same k-points, another state, with a net moment of 2.0 μB per formula unit, has a gap that is 0.13 eV narrower. The list leaves out further states, from +2.1 up. In the list, the state at 0 is a metal.", "Parallel spins gain 52 meV per Tc by a distortion that changes the crystal's symmetry, to which an opposed order led, and the comparison allows for that.", "In its magnetic order, a distortion strains the crystal by up to 0.3% and shifts atoms by up to 0.06 Å, which is averaged out in the structure that is given. Before that averaging, Tc has 6 O (2 at 1.97, 2 at 1.98 and 2 at 2.08 Å).", "Without a U, the gap in r²SCAN of a compound with moments on an open d shell can be several times too narrow."]}}